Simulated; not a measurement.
{"formula": "K2TeS3", "space_group": "P2_1/c", "property": "band gap", "method": {"name": "HSE06, without phonons or spin–orbit coupling, but for the values that name the coupling", "program": "dft", "known_error": "In our tests on 150 semiconductors to which it gave 1 to 4 eV, HSE06 missed the measured gap by 0.3 eV on average, and was up to about 1 eV too narrow in ionic ones."}, "notes": ["HSE06's band edges were sought on its k-mesh, at points where the ground state's bands lie at or near their edges, and where its own levels pointed to a narrower gap. So a place that symmetry doesn't fix is usually taken from those bands, and is only rough.", "The change that spin–orbit coupling makes to the gap is from HSE06 made self-consistent with it.", "Coordinates of k are in the reciprocal axes of the conventional cell."], "values": {"band_gap_eV": 3.24, "gap_type": "indirect, but nearly direct", "valence_top_at": "near k = (0.17, 0.13, −0.42)", "conduction_bottom_at": "zone-boundary point k = (0.5, 0, −0.5)", "least_direct_gap_eV": 3.27, "least_direct_gap_at": "zone-boundary point k = (0.5, 0, 0)", "band_gap_with_spin_orbit_eV": 3.2, "least_direct_gap_with_spin_orbit_eV": 3.21}, "structure": {"cell": {"a": 6.31, "b": 8.932, "c": 14.576, "beta": 115.59}, "sites": [["K", "4e", 0.0088, 0.1064, 0.2468], ["K", "4e", 0.3367, 0.6306, 0.584], ["Te", "4e", 0.285, 0.1741, 0.5795], ["S", "4e", 0.0762, 0.6351, 0.913], ["S", "4e", 0.1849, 0.1646, 0.9379], ["S", "4e", 0.4793, 0.1612, 0.2184]], "relaxed_in": "r²SCAN+rVV10", "starting_structure": "a measured one from the Crystallography Open Database"}, "ground_state": {"method": "r²SCAN+rVV10", "program": "dft", "energy_above_hull_meV_per_atom": 0, "band_gap_eV": 2.58, "band_gap_with_spin_orbit_eV": 2.54, "magnetic_order": "none"}, "run_times": {"this_property": ["HSE06 single point with band energies (24 atoms, 18 k-points, bands at 8 k-points): 48 s on 32 vCPUs (AMD EPYC).", "HSE06 single point with band energies (24 atoms, 6 k-points, bands at 3 k-points): 41 s on 16 vCPUs (AMD EPYC).", "HSE06+SOC single point with band energies (24 atoms, 6 k-points, bands at 3 k-points): 2.7 min on 32 vCPUs (AMD EPYC).", "Together these used 2.0 vCPU-hours."]}}